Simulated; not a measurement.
{"formula": "CuMnGaS4", "space_group": "P4_122", "property": "electric field gradients and quadrupole couplings", "method": {"name": "r²SCAN", "program": "dft", "known_error": "In our tests on 74 crystals, none a known magnet or with a U, 83 quadrupole couplings lay typically 10% from the measured ones, but small ones can be far off, and in four salts with nearly degenerate d orbitals Fe's Mössbauer splittings were mostly 1.6 to 3 times too large."}, "notes": ["The gradients are for atoms at rest. Vzz is the tensor's principal value of largest size. A coupling is the size of eQVzz/h, for the isotope's tabulated quadrupole moment Q (Stone, IAEA, INDC(NDS)-0833, 2021). A site's number counts its element's sites in the structure's order.", "The gradients are those of the magnetic state, whose order, uneven filling of the orbitals or slight distortion can give a site a gradient or an asymmetry that the structure's symmetry forbids. Where it makes a site's atoms differ, the largest is given. An NQR line leaves out the hyperfine field of that order, which would split it.", "The remaining notes are on the crystal's structure and ground state.", "r²SCAN can choose the wrong magnetic order, or give one to a crystal that really has none."], "caution": "Some of these results are doubtful; see the notes after them.", "values": {"sites": {"Cu": {"Vzz_1e21_V_per_m2": 1.32, "asymmetry": 0.77, "Vzz_axis": "at 36° to its shortest bond (to S)", "isotope": "63Cu", "quadrupole_coupling_size_MHz": 7.0, "highest_NQR_line_MHz": 3.83}, "Mn": {"Vzz_1e21_V_per_m2": -0.47, "asymmetry": 0.56, "isotope": "55Mn", "quadrupole_coupling_size_MHz": 3.72, "highest_NQR_line_MHz": 1.06}, "Ga": {"Vzz_1e21_V_per_m2": -0.64, "asymmetry": 0.82, "isotope": "69Ga", "quadrupole_coupling_size_MHz": 2.63, "highest_NQR_line_MHz": 1.45}, "S1": {"Vzz_1e21_V_per_m2": -3.55, "asymmetry": 0.15, "isotope": "33S", "quadrupole_coupling_size_MHz": 5.95, "highest_NQR_line_MHz": 2.99}, "S2": {"Vzz_1e21_V_per_m2": 2.55, "asymmetry": 0.08, "isotope": "33S", "quadrupole_coupling_size_MHz": 4.28, "highest_NQR_line_MHz": 2.14}}}, "structure": {"cell": {"a": 7.012, "c": 9.856}, "sites": [["Cu", "4c", 0.2487, 0.2487, 0.375], ["Mn", "4a", 0, 0.2438, 0], ["Ga", "4b", 0.5, 0.2525, 0], ["S", "8d", 0.0108, 0.2427, 0.7611], ["S", "8d", 0.2411, 0.4818, 0.9972]], "relaxed_in": "r²SCAN", "starting_structure": "a calculated one from the Open Quantum Materials Database"}, "ground_state": {"method": "r²SCAN", "program": "dft", "energy_above_hull_meV_per_atom": 36, "magnetic_order": "antiferromagnetic"}, "notes_on_the_results": {"notes": ["By Löwdin's projections, Cu's d orbitals hold 9.71 electrons, and dxy + dx²−y² − (dxz + dyz)/2 − dz² is +0.02, with z along the axis of Vzz. These counts move charge from anions to cations, so they compare only between sites with like neighbours, and to about 0.03 electron. A positive imbalance makes Vzz more positive, but uneven p orbitals, which aren't counted, often outweigh it.", "Where the asymmetry is near 1, Vzz's sign and axis say little.", "The remaining notes are on the crystal's structure and ground state.", "Without a U, the gap in r²SCAN of a compound with moments on an open d shell can be several times too narrow."]}, "run_times": {"this_property": ["r²SCAN single point with electric field gradients (56 atoms, 48 k-points, spin-polarised): 4.1 min on 16 vCPUs (AMD EPYC).", "r²SCAN single point (56 atoms, 48 k-points, spin-polarised): 6.9 min on 16 vCPUs (AMD EPYC).", "Together these used 2.9 vCPU-hours."]}}